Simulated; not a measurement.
{"property": "core-level binding energies and their shifts (XPS)", "surface": "α-cristobalite SiO₂(101) with 4.9 single silanols per nm²", "species": "What this step leaves on the surface.", "step": "First ligand exchange, on α-cristobalite SiO₂(101) with 4.9 single silanols per nm²: RuCpEt(CO)₂ binds at O–H and loses Et as C₂H₆", "equation": "O–H* + RuCpEt(CO)₂ → O–Ru(C₅H₅)(CO)₂* + C₂H₆", "notation": "A star marks what is bound to the surface. Cp is cyclopentadienyl, Et is ethyl and CO is carbonyl.", "molecules": ["RuCpEt(CO)₂, dicarbonyl(cyclopentadienyl)(ethyl)ruthenium", "C₂H₆, ethane"], "structure_from": "r²SCAN+rVV10 in our DFT code relaxed it, after a search with a learned potential. In that functional the step's energy is -0.78 eV, where a negative one is downhill. That doesn't show that the step occurs, and the product may have lower forms.", "slab": "The slab was cut from the bulk crystal, with two sheets of tetrahedra. Its lowest layers are held at the bulk's places, and their cut bonds are capped with H. Its top was annealed with the learned potential PET-MAD-S 1.6, and r²SCAN+rVV10 then chose among several forms. Here its cell has 66 O, 32 Si, 20 H, Ru and 7 C in all, on 1.63 nm², which makes 0.61 of the added species per nm².", "definition": "A binding energy is the energy that takes one electron out of that atom's core shell, with the other electrons relaxed and the nuclei held, as in the main line of an X-ray photoelectron spectrum (XPS). It counts from the clean face's vacuum level, with the substrate's own lines held where they are on the clean face, as spectra are aligned in practice. A measured spectrum counts from the sample's Fermi level, and so lies several eV lower, so it's the distances between the lines here, the substrate's included, that compare with one. A shift is this line less the other, so that a positive one is a higher binding energy. Its initial-state part is the change in the depth of the shell's Kohn–Sham level without a hole, and its final-state part is the rest, which is negative where the hole is better screened. Satellites, multiplets and vibrations are left out.", "method": "Plane-wave PAW DFT in VASP 6.6.1, in r²SCAN, HSE06 and PBEsol, all on that one structure, with a cutoff of 450 eV, real-space projectors, Gaussian smearing of 0.05 eV, the Γ point, and the Coulomb kernel cut off across the vacuum. The PAW files are O, Si_GW, H, Ru and C. Each energy is the difference of two self-consistent total energies, with and without the hole (ΔSCF). The hole is spherical and has no spin, and the rest of the core is frozen. The runs have no spin. The electron leaves the slab. Our own classical correction turns the thin slab, with a hole in every cell, into a thick solid with one hole. It treats the hole as a charge in a layered dielectric (after Komsa and Pasquarello, Phys. Rev. Lett. 110, 095505, 2013), whose permittivity is the slab's own answer to a field in r²SCAN. With a hole the bands' fillings are held, with few or no empty bands, so VASP's warnings of too few bands and of their order are expected. The energy is minimised until a step gains under 3 meV, or for at most 16 steps (twice, if those still gain over 30), in PBEsol from the ground state's orbitals, and then in each other functional from the last one's. That aims at the state which grows out of the ground state, though where the hole pulls an empty level down, electrons can drift into it. Charges are Bader's, from critic2, and count the hole's own. They're only a rough guide to a shift, since a hole makes its atom's basin swell, and the border between two atoms of one element moves easily. So a species' gain of Bader electrons overstates what the hole draws from the slab, most of all where its atom is bonded to the surface. A bond here is a distance within about 0.4 Å of the sum of two covalent radii.", "scale": "The calculation gives only differences, so each functional is made to match one measured line of each element, which no shift depends on: Ru 3d5/2 at 280 eV from the Fermi level in ruthenium (as given by the X-Ray Data Booklet), with HSE06 made to match r²SCAN on RuCp2 gas instead; O 1s at 539.9 eV in H2O gas (as given by Ozaki et al., 2016); C 1s at 290.84 eV in CH4 gas (as given by Wang and Chong, 2025); Si 2p3/2 at 107.1 eV in SiH4 gas (our estimate from the 107.3 eV that Ozaki et al., 2016 give for Si 2p, which we take for the doublet's centre). ", "known_errors": "Our lab check was on OH, water and small molecules on oxides, half of them on TiO₂. r²SCAN missed 14 measured shifts between two lines of one element in one sample by 0.30 eV on average, or 11% of their mean size (HSE06 by 0.31 eV and PBEsol by 0.29 eV), and by 1.1 at most, and had the right sign in 14 of the 14 of 0.2 eV or more. It missed 4 distances between lines of unlike elements by 0.34 eV on average, or 0.16% (HSE06 by 0.26 eV and PBEsol by 0.53 eV), and by 0.5 at most. That met our own marks. It had no case like this one, with such a species on this sort of substrate, so these values' errors may be larger. A transition metal's own line in a compound is less sure: r²SCAN missed 6 measured shifts of Ti, Cr, Fe and Co between gases by 0.45 eV on average, or 18% (HSE06 by 0.30 eV). The scale of Ru is set in a metallic crystal, and carries over to other materials less well. On such scales r²SCAN's binding energies of gases were off from measurements by -0.1 to +0.1 eV for Sn, -1.2 to -0.3 eV for Ti, -1.1 to -0.3 eV for Cr, +0.3 to +0.4 eV for Fe and +0.2 to +0.9 eV for Co (at most 0.3%), and no other element was tested. A distance between such a line and another element's has that error too, and shifts between like compounds should be surer. On the molecules by which we chose the PAW files, r²SCAN's shifts differed on average from those of all-electron PySCF, whose whole core relaxes, by 0.34 eV for Ru (5%; 3 molecules; 0.07 eV in the final-state part alone), 0.03 eV for O (2%; 8 molecules; 0.05 eV in the final-state part alone), 0.05 eV for C (1%; 10 molecules; 0.03 eV in the final-state part alone) and 0.18 eV for Si (7%; 6 molecules; 0.11 eV in the final-state part alone). In tests on a few insulators and semiconductors, a line moved by 0.03 eV on average and 0.16 at most with the holes twice as far apart, at the same coverage (21 holes, in PBEsol); by 0.03 eV on average and 0.10 at most with a thicker slab (9 holes, in PBEsol); by 0.01 eV on average and 0.08 at most with a finer k-mesh (15 holes, in PBEsol); by 0.03 eV on average and 0.13 at most with a cutoff of 600 eV and exact projectors (9 holes, in r²SCAN). Between our thin slabs of one compound, the distance of the substrate's own lines from each other varies by up to about 0.4 eV (0.7 in SrTiO₃). No shift of a surface species from a free molecule was checked against measurements, and such a one also has the error of the face's vacuum level. The lines are for this coverage, and include the field of the species in the other cells. In three PBEsol tests outside metals, a quarter of the coverage moved a line by 0.14 to 0.37 eV, or 14 to 27% of the species' change to the vacuum level. A line also depends on its structure: bonds 0.02 Å shorter moved one molecule's Hf 4f by 0.22 eV.", "substrate": {"about": "Its own lines are of a hole on one atom near the clean slab's middle, which is only 4 Å under its outermost atoms, moved by their initial-state shifts to the mean of that element's atoms there.", "binding_energy_eV": {"Si 2p3/2": {"r²SCAN": 108.64, "HSE06": 108.69, "PBEsol": 108.4}, "O 1s": {"r²SCAN": 537.97, "HSE06": 537.95, "PBEsol": 537.94}}, "electronic_permittivity_in_the_slab's_middle_in_r²SCAN": 2.2, "change_of_the_vacuum_level_from_the_clean_face's_in_r²SCAN_eV": -0.91}, "lines": [{"line": "Ru 3d5/2", "atom": "Ru1", "which_is": "Ru in C7H5O2Ru, bonded to 7 C, and to O of the surface", "atoms_like_it_with_itself": 1, "bond_lengths_ang": {"C": "1.86 to 2.31", "surface O": [2.08]}, "height_over_the_clean_face's_outermost_heavy_atom_ang": 1.5, "binding_energy_eV": {"r²SCAN": 288.46, "HSE06": 288.45, "PBEsol": 288.18}, "shifts": [{"from": "free RuCpEt(CO)2's Ru bonded to 8 C", "eV": {"r²SCAN": 1.18, "HSE06": 1.26, "PBEsol": 1.1}, "initial-state_part_in_r²SCAN_eV": 1.77, "final-state_part_in_r²SCAN_eV": -0.59}], "in_r²SCAN": {"bader_charge_without_and_with_the_hole_e": [0.92, 0.59], "species'_gain_of_bader_electrons_with_the_hole": 0.21, "correction_for_the_hole's_images_already_included_eV": 2.23}}, {"line": "O 1s", "atom": "O2", "which_is": "O in C7H5O2Ru, bonded to C", "atoms_like_it_with_itself": 2, "bond_lengths_ang": {"C": [1.14]}, "height_over_the_clean_face's_outermost_heavy_atom_ang": 1.2, "binding_energy_eV": {"r²SCAN": 539.54, "HSE06": 539.68, "PBEsol": 539.48}, "shifts": [{"from": "the substrate's own line", "eV": {"r²SCAN": 1.57, "HSE06": 1.73, "PBEsol": 1.54}, "initial-state_part_in_r²SCAN_eV": 2.16, "final-state_part_in_r²SCAN_eV": -0.59}, {"from": "free RuCpEt(CO)2's O bonded to C", "eV": {"r²SCAN": 0.75, "HSE06": 0.82, "PBEsol": 0.67}, "initial-state_part_in_r²SCAN_eV": 1.29, "final-state_part_in_r²SCAN_eV": -0.54}], "in_r²SCAN": {"bader_charge_without_and_with_the_hole_e": [-1.12, -0.67], "species'_gain_of_bader_electrons_with_the_hole": 0.13, "range_of_the_like_atoms'_initial-state_shifts_from_this_one_eV": [0.0, 0.24], "correction_for_the_hole's_images_already_included_eV": 2.21}}, {"line": "C 1s", "atom": "C3", "which_is": "C in C7H5O2Ru, bonded to O and Ru", "atoms_like_it_with_itself": 2, "bond_lengths_ang": {"O": [1.14], "Ru": [1.87]}, "height_over_the_clean_face's_outermost_heavy_atom_ang": 1.2, "binding_energy_eV": {"r²SCAN": 293.51, "HSE06": 294.01, "PBEsol": 293.42}, "shifts": [{"from": "free RuCpEt(CO)2's C bonded to O and Ru", "eV": {"r²SCAN": 0.82, "HSE06": 0.89, "PBEsol": 0.74}, "initial-state_part_in_r²SCAN_eV": 1.31, "final-state_part_in_r²SCAN_eV": -0.49}], "in_r²SCAN": {"bader_charge_without_and_with_the_hole_e": [1.0, 0.43], "species'_gain_of_bader_electrons_with_the_hole": 0.16, "range_of_the_like_atoms'_initial-state_shifts_from_this_one_eV": [0.0, 0.2], "correction_for_the_hole's_images_already_included_eV": 2.21}}, {"line": "C 1s", "atom": "C4", "which_is": "C in C7H5O2Ru, bonded to H, 2 C and Ru", "atoms_like_it_with_itself": 5, "bond_lengths_ang": {"H": [1.08], "C": [1.42, 1.42], "Ru": [2.31]}, "height_over_the_clean_face's_outermost_heavy_atom_ang": 1.3, "binding_energy_eV": {"r²SCAN": 291.38, "HSE06": 291.46, "PBEsol": 291.4}, "shifts": [{"from": "free RuCpEt(CO)2's C bonded to H, 2 C and Ru", "eV": {"r²SCAN": 0.62, "HSE06": 0.64, "PBEsol": 0.54}, "initial-state_part_in_r²SCAN_eV": 1.18, "final-state_part_in_r²SCAN_eV": -0.56}], "in_r²SCAN": {"bader_charge_without_and_with_the_hole_e": [-0.11, -1.21], "species'_gain_of_bader_electrons_with_the_hole": 0.14, "range_of_the_like_atoms'_initial-state_shifts_from_this_one_eV": [-0.23, 0.23], "correction_for_the_hole's_images_already_included_eV": 2.21}}, {"line": "O 1s", "atom": "O5", "which_is": "surface O bonded to Si, and to Ru of the species", "atoms_like_it_with_itself": 1, "bond_lengths_ang": {"Si": [1.6], "species Ru": [2.08]}, "hydrogen_bonds": ["accepted from O, 2.03 Å from the H"], "height_over_the_clean_face's_outermost_heavy_atom_ang": -0.4, "binding_energy_eV": {"r²SCAN": 536.17, "HSE06": 536.1, "PBEsol": 536.32}, "shifts": [{"from": "the substrate's own line", "eV": {"r²SCAN": -1.8, "HSE06": -1.85, "PBEsol": -1.62}, "initial-state_part_in_r²SCAN_eV": -0.79, "final-state_part_in_r²SCAN_eV": -1.01}], "in_r²SCAN": {"bader_charge_without_and_with_the_hole_e": [-1.4, -0.84], "correction_for_the_hole's_images_already_included_eV": 2.09}}], "agreement_of_the_functionals": {"shifts_whose_sign_they_agree_on": 6, "shifts_whose_sign_they_disagree_on": 0, "their_mean_span": "0.16 eV, or 15% of the shifts' mean size"}, "clean_face's_top_atoms'_binding_energies_in_r²SCAN_eV": ["O bonded to H and Si, 0.3 Å deep: 538.52", "O bonded to 2 Si, 1.3 Å deep: 538.13", "O bonded to 2 Si, 1.9 Å deep: 538.04", "O bonded to 2 Si, 2.9 Å deep: 537.98"], "structure": {"about": "In Å, with z along the outward normal. The atoms with lines are numbered, and the rest of the species and the slab's nearest atoms follow.", "cell_ang": [[12.857, 0.0, 0.0], [-2.052, 12.692, 0.0], [0.0, 0.0, 23.0]], "atoms": ["Ru1 0.00 0.00 0.00", "O2 1.49 -2.60 -0.28", "C3 0.95 -1.59 -0.25", "C4 -2.22 0.63 -0.14", "O5 0.33 0.77 -1.90", "C -1.13 0.30 1.86", "C -1.47 -0.98 1.33", "C -2.14 -0.77 0.08", "C -1.60 1.30 0.95", "H -0.64 0.48 2.81", "H -1.27 -1.93 1.79", "H -2.56 -1.54 -0.57", "H -2.62 1.10 -1.02", "H -1.52 2.37 1.06", "C 1.55 0.83 0.62", "O 2.48 1.33 1.07", "Si 0.27 -0.08 -3.26", "H 0.23 2.77 -1.61", "H 4.01 1.15 -0.66", "O -2.55 1.66 -3.45", "O 0.88 0.87 -4.44", "O -3.70 -0.65 -2.80", "O -3.09 3.65 -1.80", "O -1.22 -0.57 -3.67", "H -2.14 3.71 -1.58", "O 1.12 -1.47 -3.24", "O -5.08 -2.27 -1.36", "Si -2.68 0.09 -3.82", "O 0.05 3.73 -1.54", "H 4.11 -1.77 -1.59", "O 4.01 0.66 -1.48", "Si -3.38 3.03 -3.29", "O -0.03 -3.83 -2.78", "Si 1.66 2.29 -4.38", "O 2.80 2.31 -3.23", "O 4.33 -2.70 -1.75", "Si -4.98 -1.65 -2.85", "Si 1.01 -3.02 -3.72", "O 0.63 3.50 -4.09", "O 2.48 -3.65 -3.53"]}, "run_times": ["the ground state of a slab in VASP, in PBEsol and then r²SCAN and then HSE06, with its answer to a field (126 atoms): 2,064 s on 16 vCPUs (AMD EPYC).", "a core hole of a slab in VASP, in PBEsol and then r²SCAN and then HSE06, 5 runs (126 atoms): 749 to 1,185 s each on 16 vCPUs (AMD EPYC, Intel Xeon)."]}